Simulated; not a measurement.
{"formula": "YCu2ScTe4", "space_group": "P2/m", "property": "band gap under pressure", "method": {"name": "r²SCAN+rVV10, from cells of slightly less and more volume with the shape and atoms relaxed, at 0 K", "program": "dft", "known_error": "In our tests of r²SCAN on nine mostly stiff crystals without moments, the gap's dE/d ln V was on average 1.0 eV from the measured one and its dE/dP 7 meV per GPa, though a soft crystal's error per GPa can be many times that."}, "notes": ["The remaining notes are on the crystal's structure and ground state.", "r²SCAN+rVV10 puts Cu's and Ag's filled d levels too high, so such a compound's gap is typically 0.6 to 1.1 eV too narrow, and can close.", "With spin–orbit coupling a gap in r²SCAN+rVV10 is usually too narrow, so it needn't be nearer the real one than the gap without."], "caution": "Some of these results are doubtful; see the notes after them.", "structure": {"cell": {"a": 6.823, "b": 4.247, "c": 7.403, "beta": 92.5}, "sites": [["Y", "1a", 0, 0, 0], ["Cu", "2m", 0.3754, 0, 0.3522], ["Sc", "1f", 0, 0.5, 0.5], ["Te", "2m", 0.245, 0, 0.6725], ["Te", "2n", 0.2621, 0.5, 0.1811]], "relaxed_in": "r²SCAN+rVV10", "starting_structure": "a calculated one, made by putting other elements into a structure from the Materials Project or the Crystallography Open Database and relaxing it with the learned potential PET-OMat"}, "values": {"gap_slope_with_pressure_meV_per_GPa": -67.5, "gap_slope_with_log_volume_eV": 3.36, "least_direct_gap_slope_with_log_volume_eV": 1.71, "hydrostatic_bulk_modulus_GPa": 49.7}, "ground_state": {"method": "r²SCAN+rVV10", "program": "dft", "energy_above_hull_meV_per_atom": 29, "band_gap_eV": 0.31, "band_gap_with_spin_orbit_eV": 0.11, "magnetic_order": "none"}, "notes_on_the_results": {"notes": ["With 1% less and more volume (steps of 0.01 in ln V), and the shape and atoms relaxed, the pressure changes by +0.51 and −0.48 GPa, which is a bulk modulus of 49.7 GPa. Each 1% of volume changes a by 0.36%, b by 0.30% and c by 0.34%, and the angles too.", "The r²SCAN+rVV10 gap changes by −34 meV when squeezed and by +33 meV when stretched, so dE/d ln V is 3.36 eV and dE/dP is −67.5 meV per GPa.", "The least direct gap changes by −18 meV when squeezed and by +17 meV when stretched, so its dE/d ln V is 1.71 eV and its dE/dP is −34.5 meV per GPa.", "Spin–orbit coupling more than halves the gap in r²SCAN+rVV10, so these values, which leave it out, may be far off."]}, "run_times": {"this_property": ["r²SCAN+rVV10 relaxation in a fixed cell, 7 runs (8 atoms, 180 k-points): from 6 s (1 step) to 24 s (5 steps) on 16 vCPUs (AMD EPYC), summing to 2.0 min.", "r²SCAN+rVV10 single point with band energies, 3 runs (8 atoms, 120 k-points, bands at 67 k-points): 8 to 9 s each on 16 vCPUs, summing to 25 s.", "Together these used 39 vCPU-minutes."]}}